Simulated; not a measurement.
{"formula": "CdMnIn2Cl6", "space_group": "R-3", "property": "electric field gradients and quadrupole couplings", "method": {"name": "r²SCAN+U+rVV10 (U = 1.7 eV on Mn)", "program": "dft", "known_error": "In our tests on 74 crystals, none a known magnet or with a U, 83 quadrupole couplings lay typically 10% from the measured ones, but small ones can be far off, and in four salts with nearly degenerate d orbitals Fe's Mössbauer splittings were mostly 1.6 to 3 times too large."}, "notes": ["The gradients are for atoms at rest. Vzz is the tensor's principal value of largest size. A coupling is the size of eQVzz/h, for the isotope's tabulated quadrupole moment Q (Stone, IAEA, INDC(NDS)-0833, 2021).", "Spin–orbit coupling is left out, which can move the gradients at and beside In. In our tests it moved some heavy elements' by next to nothing, and Bi's in Bi₂Se₃ by over half.", "The gradients are those of the magnetic state, whose order, uneven filling of the orbitals or slight distortion can give a site a gradient or an asymmetry that the structure's symmetry forbids. Where it makes a site's atoms differ, the largest is given. An NQR line leaves out the hyperfine field of that order, which would split it.", "The remaining notes are on the crystal's structure and ground state.", "In our tests on five chlorides and bromides, the gap in r²SCAN with a U was up to 1.5 eV too narrow.", "r²SCAN+U+rVV10 can choose the wrong magnetic order, or give one to a crystal that really has none."], "structure": {"cell": {"a": 7.2, "c": 17.179}, "sites": [["Cd", "3a", 0, 0, 0], ["Mn", "3b", 0, 0, 0.5], ["In", "6c", 0, 0, 0.2538], ["Cl", "18f", 0.0083, 0.4437, 0.2496]], "relaxed_in": "r²SCAN+U+rVV10 (U = 1.7 eV on Mn)", "starting_structure": "a calculated one from the Alexandria database"}, "values": {"sites": {"Cd": {"Vzz_1e21_V_per_m2": 1.29, "asymmetry": 0.04}, "Mn": {"Vzz_1e21_V_per_m2": 0.36, "asymmetry": 0.02, "isotope": "55Mn", "quadrupole_coupling_size_MHz": 2.89, "highest_NQR_line_MHz": 0.866}, "In": {"Vzz_1e21_V_per_m2": 2.26, "asymmetry": 0.01, "isotope": "115In", "quadrupole_coupling_size_MHz": 42.2, "highest_NQR_line_MHz": 7.03}, "Cl": {"Vzz_1e21_V_per_m2": 9.32, "asymmetry": 0.09, "Vzz_axis": "along its bonds to Cd and Mn", "isotope": "35Cl", "quadrupole_coupling_size_MHz": 18.4, "highest_NQR_line_MHz": 9.21}}}, "ground_state": {"method": "r²SCAN+U+rVV10", "program": "dft", "energy_above_hull_meV_per_atom": 31, "magnetic_order": "antiferromagnetic"}, "notes_on_the_results": {"notes": ["Among the atoms of Cl, Vzz lies along 3 different directions.", "By Löwdin's projections, Cl's p orbital along the axis of Vzz holds 1.81 electrons, and the two across it 1.89 each on average. These counts move charge from anions to cations, so they compare only between sites with like neighbours, and to about 0.03 electron. In our tests an imbalance of under 0.2 electron followed the gradient poorly."]}, "run_times": {"this_property": ["r²SCAN+U+rVV10 single point with electric field gradients (20 atoms, 108 k-points, spin-polarised): 67 s on 16 vCPUs (Intel Xeon).", "r²SCAN+U+rVV10 single point (20 atoms, 108 k-points, spin-polarised): 64 s on 16 vCPUs (Intel Xeon).", "Together these used 35 vCPU-minutes."]}}